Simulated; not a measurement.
{"formula": "MgHfAu2", "space_group": "P4/mmm", "property": "magnetic ground state among collinear orders", "method": {"name": "r²SCAN", "program": "dft", "known_error": "On metals with no moment on V to Ni or in an f shell in our tests, it told rightly whether a magnet has a net moment or is an antiferromagnet in 4 of 7, gave moments to 7 of 18 that have no magnetic order, and made weak magnets' moments several times too large. Its competing phases and elements may have used any of our builds. Put on one zero, their energies agreed within 0.13 meV per atom in nine of ten, but about one magnetic run in fifty ended in another state."}, "notes": ["The moments are spins alone, and a site's is that within a sphere whose radius is about 0.4 of its atom's shortest bond.", "The values with spin–orbit coupling rest on a further run, with no atom moved and the spins started along c. All the others leave it out.", "The polarisation is averaged over about 0.1 eV.", "r²SCAN can give a metal moments that are too large, or that the real one lacks, and can choose the wrong order."], "caution": "Some of these results are doubtful; see the notes after them.", "values": {"magnetic_order": "ferromagnetic", "kind_of_order_is_decided_in_this_method": false, "net_moment_μB_per_formula_unit": 0.59, "magnetisation_T": 0.094, "site_moments_μB": {"Hf": 0.34}, "spin_polarisation_at_fermi_level_percent": 23, "with_spin_orbit": {"sizes_of_spin_moments_μB": {"Hf": 0.32}, "net_spin_moment_μB_per_formula_unit": 0.56}, "without_it_on_the_same_k_points": {"sizes_of_spin_moments_μB": {"Hf": 0.34}, "net_spin_moment_μB_per_formula_unit": 0.59}, "list_of_orders": [{"order": "spins opposed in none of the Hf–Hf pairs at 3.21 Å and half at 7.16 Å", "energy_meV_per_magnetic_atom": -1.2}, {"order": "spins opposed in none of the Hf–Hf pairs at 3.21 Å and all at 7.16 Å", "energy_meV_per_magnetic_atom": -0.4}, {"order": "parallel spins", "energy_meV_per_magnetic_atom": 0}, {"order": "spins opposed in 1/4 of the Hf–Hf pairs at 3.21 Å and all at 7.16 Å", "energy_meV_per_magnetic_atom": 14.6}]}, "structure": {"cell": {"a": 3.206, "c": 7.169}, "sites": [["Mg", "1a", 0, 0, 0], ["Hf", "1b", 0, 0, 0.5], ["Au", "2h", 0.5, 0.5, 0.2423]], "relaxed_in": "r²SCAN", "starting_structure": "a calculated one from the Alexandria database"}, "ground_state": {"method": "r²SCAN", "program": "dft", "energy_above_hull_meV_per_atom": 52}, "notes_on_the_results": {"notes": ["By their coarse meshes of k-points, the list's energies can be several meV off.", "Another structure of this formula, one from the Materials Project in space group Fm-3m, lies 50 meV per atom below the crystal.", "The magnetic order is undecided, since the lowest states are too close to rank with confidence. One of them has opposed spins and no net moment, and the values are for another.", "This is the lowest state found from nine collinear starts. The list's distances and energies, per Hf, are from rougher runs with fewer k-points, on the structure relaxed from parallel spins. With the full k-points, and relaxed only where that promised a gain, the best other state lies 2.4 meV per Hf higher. The list leaves out further states, from +19.2 up."]}}